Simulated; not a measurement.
{"formula": "NiSbF", "space_group": "Pmn2_1", "property": "orbital make-up of the electronic states", "method": {"name": "r²SCAN, with Löwdin's projections of the states", "program": "our DFT code", "known_error": "In our tests on 61 crystals, our DFT code and VASP agreed within 0.05 eV on a centre and 1 point on a share nine times in ten, but another choice of orbitals often changes a share by 10 to 60% of itself, and typically moves a centre by 0.1 eV, or by 0.3 for an early metal's d and 0.7 for a metal's p."}, "notes": ["Our DFT code projects the states on free atoms' orbitals, made orthogonal by Löwdin's method, and our own script averages over energy, so counts and shares are approximate.", "A shell's centre is the mean energy of the middle 80% of its filled states, over all its element's atoms, and its marks are the means around their 10% and 90% points. Its count includes its share of the bonds, so a formally empty shell has one too.", "What a shell has below the lowest energy that is counted, as in the 2s bands of N, O and F, is left out, so its count can be short.", "Energies are from the Fermi level, and states are counted down to −12 eV, or −17 for Sb 5s. A shell may have gaps between its marks, so its centre is a mean and needn't be a level. Weight in a distant band can pull a mark far out, and the centre too.", "Densities of states are of both spins, and are converged to about 5%, except beside narrow peaks and in dips. Those at the Fermi level are averaged over about 0.1 eV, so beside a steep edge they take in its tail.", "The rest of the states lies in shells that aren't named, such as most elements' outer s, or in no orbital, as between the atoms. Most metals' empty p shells aren't projected on, so their neighbours' counts and shares take in part of that weight.", "These states are calculated without spin–orbit coupling, which would split Sb 5p.", "The remaining notes are on the crystal's structure and ground state.", "Without a U, r²SCAN can turn an insulating oxide or halide with moments into a metal.", "r²SCAN can give a metal moments that are too large, or that the real one lacks, and can choose the wrong order."], "caution": "The crystal's structure or ground state is in some doubt; see the notes after the results.", "values": {"filled_shells": {"Ni 3d": {"electrons_per_atom": 8.6, "centre_eV": -2.3, "lower_mark_eV": -4.5, "upper_mark_eV": -1.2}, "Sb 5s": {"electrons_per_atom": 1.8, "centre_eV": -9.51, "lower_mark_eV": -12.2, "upper_mark_eV": -3.9}, "Sb 5p": {"electrons_per_atom": 3.3, "centre_eV": -3.41, "lower_mark_eV": -7.8, "upper_mark_eV": -0.9}, "F 2p": {"electrons_per_atom": 5.7, "centre_eV": -5.81, "lower_mark_eV": -6.8, "upper_mark_eV": -3.4}}, "states_at_the_fermi_level_per_eV_per_atom": 0.22, "mean_states_per_eV_per_atom_in_ranges_from_the_fermi_level": {"−1.5 to 0 eV": 0.55, "−0.3 to 0 eV": 0.13, "0 to 0.3 eV": 0.4, "0 to 1.5 eV": 0.43}, "shares_at_the_fermi_level_percent": {"Ni 3d": 48, "Sb 5p": 40, "Sb 5s": 5, "F 2p": 3, "the rest": 4}, "states_at_the_fermi_level_per_eV_per_atom_of_its_element": {"Ni 3d": 0.31, "Sb 5s": 0.031, "Sb 5p": 0.26, "F 2p": 0.021}}, "structure": {"cell": {"a": 3.547, "b": 6.05, "c": 4.73}, "sites": [["Ni", "2a", 0, 0.1865, 0], ["Sb", "2a", 0, 0.5724, 0.2392], ["F", "2a", 0, -0.054, 0.7081]], "relaxed_in": "r²SCAN", "starting_structure": "a calculated one from the Open Quantum Materials Database"}, "ground_state": {"method": "r²SCAN", "program": "our DFT code", "energy_above_hull_meV_per_atom": 446, "magnetic_order": "antiferromagnetic"}, "notes_on_the_results": {"notes": ["Within 1.5 eV of the Fermi level the density of states, per eV and atom and averaged over about 0.1 eV, is highest (1.39) at the lower end of that range. Within 1.5 eV of the Fermi level it is lowest (0.11) at −0.25 eV.", "The remaining notes are on the crystal's structure and ground state.", "The crystal's relaxation moved far from the starting structure."]}, "run_times": {"this_property": ["Our DFT code, r²SCAN single point with density of states (6 atoms, 480 k-points, 2,926-point k-mesh for the density of states, spin-polarised): 1.7 min on 16 vCPUs (AMD EPYC)."]}}